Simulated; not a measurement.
{"formula": "Sr4ScMoO8", "space_group": "P2/m", "property": "effective masses", "method": {"name": "r²SCAN+U without spin–orbit coupling or phonons, as the bare bands' conductivity masses, averaged over each edge's carriers at 300 K", "program": "The DFT code and BoltzTraP2 26.3.1"}, "notes": ["A carrier's mass is the harmonic mean over directions.", "The distance to the next band is the least at one k-point, among the states within 0.1 eV of the edge.", "The moments are held in their order, which a real crystal may have lost at 300 K. Another order, even of nearly the same energy, can halve or double a heavy mass.", "Values are capped at 50 mₑ. A heavier mass is only rough, and the interpolation's noise can make it far too light.", "These masses can depend strongly on the U, and with the same U two codes differed by a quarter in one of our tests. Real carriers in such a crystal may hop as small polarons, which are left out.", "The remaining notes are on the crystal's structure and ground state.", "The gap in r²SCAN+U may be too narrow, but a U on Mo or W can also open a gap in a crystal that is really a metal.", "r²SCAN+U can choose the wrong magnetic order, or give one to a crystal that really has none.", "A U can give moments to a compound with one d electron that really has none, as it does the metal SrVO₃, and VO₂, whose ions really pair.", "With a U, an order of the d orbitals can distort a crystal far more than it really does."], "caution": "Some of these results are doubtful; see the notes after them.", "structure": {"cell": {"a": 5.594, "b": 5.672, "c": 6.946, "beta": 113.46}, "sites": [["Sr", "2m", 0.3542, 0, 0.7046], ["Sr", "2n", 0.1491, 0.5, 0.2939], ["Sc", "1a", 0, 0, 0], ["Mo", "1e", 0.5, 0.5, 0], ["O", "2m", 0.1695, 0, 0.3297], ["O", "2n", 0.3419, 0.5, 0.6805], ["O", "4o", 0.2574, 0.2566, 0.9963]], "relaxed_in": "r²SCAN+U (U = 2.7 eV on Mo)", "starting_structure": "a guess, made by putting other elements into another crystal's structure, and relaxing or resizing it with learned potentials"}, "values": {"electron_mass_mₑ": 0.93, "electron_masses_by_direction_mₑ": {"along a": 0.61, "along b": 0.63, "normal to the ab plane": "over 50"}, "electron_density_of_states_mass_mₑ": 1.5, "effective_density_of_conduction_states_at_300_K_per_cm3": 4.4e+19, "distance_to_the_next_conduction_band_of_its_spin_eV": 0.39, "hole_mass_mₑ": "over 50", "hole_masses_by_direction_mₑ": {"along b": 28, "along a": "over 50", "normal to the ab plane": "over 50"}, "hole_density_of_states_mass_mₑ": 20, "effective_density_of_valence_states_at_300_K_per_cm3": 2.2e+21, "distance_to_the_next_valence_band_of_its_spin_eV": 1.37}, "ground_state": {"method": "r²SCAN+U", "program": "dft", "energy_above_hull_meV_per_atom": 7, "magnetic_order": "antiferromagnetic", "kind_of_order_is_decided_in_this_method": false}, "notes_on_the_results": {"notes": ["Electrons: 0.61 mₑ along a, 0.63 along b and 130 normal to the ab plane, with a harmonic mean of 0.93. Their density-of-states mass, with all bands and valleys, is 1.45 mₑ. At the edge's own wavevector, the next band of its spin lies 0.41 eV higher. Among the states within 0.1 eV of the edge, that vertical distance falls to about 0.39 eV.", "Holes: 28.2 mₑ along b, 86 along a and 310 normal to the ab plane, with a harmonic mean of 60. Their density-of-states mass, with all bands and valleys, is 20.0 mₑ. At the edge's own wavevector, the next band of its spin lies 1.55 eV lower. Among the states within 0.1 eV of the edge, that vertical distance falls to about 1.37 eV.", "The magnetic cell is twice as large as the crystal's primitive cell. That folds the bands, so the next band can be the same one, brought from another wavevector.", "The remaining notes are on the crystal's structure and ground state.", "The crystal's structure is within 0.1 Å of space group Cmmm.", "The crystal's relaxation began in space group Cmmm with 14 atoms in the primitive cell, and didn't keep that symmetry.", "The magnetic order is undecided, since the lowest states are too close to rank with confidence.", "The gap depends on the order: in r²SCAN+U and on the same k-points, another state, with a net moment of 1.0 μB per formula unit, has a gap that is 0.11 eV narrower."], "on_the_method": {"known_error": "We have no test on magnets or on bands as narrow as its holes', whose masses depend strongly on the functional and the U, and whose real carriers often hop as small polarons."}}, "run_times": {"this_property": ["r²SCAN+U single point with band energies, 5 runs (28 atoms, 120 k-points, spin-polarised): from 38 s (bands at 46 k-points) to 2.0 min (bands at 320 k-points) on 16 vCPUs (AMD EPYC), summing to 6.8 min.", "BoltzTraP2, band interpolation and Boltzmann transport (28 atoms, 6 bands, 312 irreducible k-points): 3 s on 4 vCPUs (Intel Xeon).", "Together these used 1.8 vCPU-hours."]}}